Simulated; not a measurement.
{"formula": "SrYAuTe3", "space_group": "Pnma", "property": "electric field gradients and quadrupole couplings", "method": {"name": "r²SCAN+rVV10", "program": "dft", "known_error": "These runs use's own PAW data, which differ from the ground state's."}, "notes": ["The gradients are for atoms at rest. Vzz is the tensor's principal value of largest size. A coupling is the size of eQVzz/h, for the isotope's tabulated quadrupole moment Q (Stone, IAEA, INDC(NDS)-0833, 2021). A site's number counts its element's sites in the structure's order.", "Spin–orbit coupling is left out, which can move the gradients at and beside Au and Te. In our tests it moved some heavy elements' by next to nothing, and Bi's in Bi₂Se₃ by over half.", "The remaining notes are on the crystal's structure and ground state.", "Without spin–orbit coupling, a narrow gap in r²SCAN+rVV10 of a compound of Sb, Te, Hg or Tl can be too wide as well as too narrow.", "With spin–orbit coupling a gap in r²SCAN+rVV10 is usually too narrow, so it needn't be nearer the real one than the gap without."], "caution": "Some of these results are doubtful; see the notes after them.", "values": {"sites": {"Sr": {"Vzz_1e21_V_per_m2": 2.79, "asymmetry": 0.75, "isotope": "87Sr", "quadrupole_coupling_size_MHz": 20.6, "highest_NQR_line_MHz": 3.26}, "Y": {"Vzz_1e21_V_per_m2": -2.1, "asymmetry": 0.36}, "Au": {"Vzz_1e21_V_per_m2": 4.45, "asymmetry": 0.3, "Vzz_axis": "towards a neighbouring Te", "isotope": "197Au", "quadrupole_coupling_size_MHz": 58.9, "highest_NQR_line_MHz": 29.9}, "Te1": {"Vzz_1e21_V_per_m2": -3.4, "asymmetry": 0.27}, "Te2": {"Vzz_1e21_V_per_m2": 29.3, "asymmetry": 0.15}, "Te3": {"Vzz_1e21_V_per_m2": 28.9, "asymmetry": 0.99}}}, "structure": {"cell": {"a": 14.48, "b": 4.353, "c": 11.658}, "sites": [["Sr", "4c", 0.2164, 0.25, 0.0524], ["Y", "4c", 0.0106, 0.25, 0.3274], ["Au", "4c", 0.4939, 0.25, 0.5885], ["Te", "4c", 0.1107, 0.25, 0.5621], ["Te", "4c", 0.3526, 0.25, 0.7525], ["Te", "4c", 0.381, 0.25, 0.375]], "relaxed_in": "r²SCAN+rVV10", "starting_structure": "a calculated one from the Open Quantum Materials Database"}, "ground_state": {"method": "r²SCAN+rVV10", "program": "dft", "energy_above_hull_meV_per_atom": 8, "magnetic_order": "none"}, "notes_on_the_results": {"notes": ["By Löwdin's projections in the DFT code, Au's d orbitals hold 9.77 electrons, and dxy + dx²−y² − (dxz + dyz)/2 − dz² is −0.01, with z along the axis of Vzz. These counts move charge from anions to cations, so they compare only between sites with like neighbours, and to about 0.03 electron. A positive imbalance makes Vzz more positive, but uneven p orbitals, which aren't counted, often outweigh it.", "The gradient at Au is less sure than the known error says. Those of linear gold(I) were 11 to 38% too small, and those of square-planar gold(III) up to 1.9 mm/s off, most of all where the measured one is near zero.", "Where the asymmetry is near 1, Vzz's sign and axis say little.", "The remaining notes are on the crystal's structure and ground state.", "The ground state's band edges weren't searched for again with spin–orbit coupling, so its gap with that may be too wide."]}, "run_times": {"this_property": ["r²SCAN+rVV10 single point with electric field gradients (24 atoms, 60 k-points): 72 s on 4 vCPUs (Intel Xeon).", "r²SCAN+rVV10 single point (24 atoms, 60 k-points): 28 s on 16 vCPUs (AMD EPYC).", "Together these used 12 vCPU-minutes."]}}